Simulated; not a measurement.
{"formula": "NaPF6", "space_group": "Fm-3m", "property": "Bader charges", "method": {"name": "r²SCAN, with Bader's analysis of the density", "program": "our DFT code", "known_error": "In our tests on over 100 crystals, our DFT code's and VASP's mean charges of an element differed by 0.01 e in the median, and by about 0.3 e at most, in perchlorates, where our DFT code's match a calculation with all the electrons."}, "notes": ["A Bader charge is not an oxidation state: in a salt it's usually smaller, and in an alloy it also counts how the atoms share the space.", "Our own script averages the atoms' charges, and gives any maximum of the density on a bond between two like atoms of a non-metal or metalloid to those atoms.", "The remaining notes are on the crystal's structure and ground state.", "A real form can lie above another if it is made at high pressure or temperature. DFT can also misrank two forms, as r²SCAN puts rutile above anatase, and hcp Co above bcc.", "The gap of a halide in r²SCAN is typically 25 to 35% too narrow, by our tests."], "caution": "The crystal's structure or ground state is in some doubt; see the notes after the results.", "values": {"mean_charges_e": {"Na": 0.93, "P": 4.02, "F": -0.82}, "mean_basin_volumes_Å3": {"Na": 8.2, "P": 2.1, "F": 15.4}}, "structure": {"cell": {"a": 7.759}, "sites": [["Na", "4a", 0, 0, 0], ["P", "4b", 0.5, 0.5, 0.5], ["F", "24e", 0.292, 0, 0]], "relaxed_in": "r²SCAN", "starting_structure": "a measured one from the Crystallography Open Database"}, "ground_state": {"method": "r²SCAN", "program": "our DFT code", "energy_above_hull_meV_per_atom": 8, "magnetic_order": "none"}, "notes_on_the_results": {"notes": ["The basins leave out 12% of the cell, where the density is under 0.001 electrons per bohr³.", "The remaining notes are on the crystal's structure and ground state.", "Its volume ends 6% larger than in the measured structure from which it began, which is beyond the usual error.", "The crystal lies 8 meV per atom above another structure of this formula, one built by analogy with a form of NaAsF₆, in space group R-3."]}, "run_times": {"this_property": ["Our DFT code, r²SCAN single point with Bader charges (8 atoms, 7×7×7 k-mesh): 14 s on 4 vCPUs (AMD EPYC)."]}}